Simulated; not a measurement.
{"material": "amorphous Zn₄₆In₂₆Si₁₅Ga₁₃ oxide", "nominal_atomic_percent": {"Ga": 5.54, "In": 11.09, "O": 57.36, "Si": 6.4, "Zn": 19.62}, "how_its_cells_were_made": "The learned potential PET-MAD-S 1.6 cooled 6 melts of about 100 atoms (starting temperature 2800 to 3300 K) at 61 to 72 K/ps, with its pressure corrected to DFT's, to 45% of their starting temperature, and then to 300 K in a few ps. VASP, in r²SCAN+rVV10 without spin, then relaxed each glass's atoms and volume at 0 K. Springs kept the hot anions from pairing. So fast a quench leaves more disorder than a real glass has, and the composition may really crystallise or unmix.", "cells": 6, "density": {"method": "The volume that VASP's r²SCAN+rVV10 gave after the learned potential's quench.", "known_error": "It was 4% from the measured density (root mean square) in 45 oxide glasses and dense films.", "g_per_cm3": 5.42}, "thermal_conductivity": {"method": "Calculated by the harmonic theory of Allen and Feldman, in r²SCAN+rVV10 without spin, by our plane-wave PAW DFT code. That relaxed each cell's atoms again at its volume, to 0.003 eV/Å, and found its force constants by perturbation theory, at 500 eV and Γ. They were interpolated to 4×4×4 wavevectors, with the long-ranged forces of the Born charges. A mode's diffusivity sums its couplings to the others by the heat flux, and we gave that sum's delta function a Gaussian's standard deviation of 1 to 1.1 meV, which is four spacings of the lower half of the modes. The modes have Bose–Einstein statistics, and the structure is frozen at every temperature. Anharmonicity, the long free paths of sound waves, any electrons' heat and a film's interfaces are left out.", "known_error": "It usually reads low, and it failed its check on films. For about 55 bulk oxide glasses at room temperature, it gave a median 0.8 of the measured value, and 0.65 to 1.1 for eight in ten. About a quarter of those were measured as diffusivities, which we multiplied by our own heat capacities. For 19 oxide and nitride films the median was 0.8 too, but that range was 0.5 to 1.6, and it predicted the changes between one laboratory's films no better than assuming none. In–Zn and In–Ga–Zn oxides read 0.45 to 0.75, and no oxide of Hf or Zr could be checked. Other temperatures are nearly unchecked, and the cold values can be much lower still, as Si₃N₄'s was at 100 K.", "numerical_tests": "In tests on three to fourteen oxide cells each, other k-points, a higher cutoff or HSE06 moved the value at 300 K by under 2%. Twice the atoms moved Al₂O₃'s by 2%, and SiO₂'s by −1 ± 8%. VASP's force constants, with our own sum, agreed within 3% in two cells.", "cautions": ["Some of these results are doubtful; see the notes after them."], "at_300_k_w_per_m_k": 0.708, "its_standard_error_over_the_cells": 0.01, "by_cell_at_300_k_w_per_m_k": {"1": 0.717, "2": 0.668, "3": 0.748, "4": 0.697, "5": 0.713, "6": 0.704}, "thermal_diffusivity_at_300_k_mm2_per_s": 0.281, "by_temperature_w_per_m_k": {"100 K": 0.429, "150 K": 0.546, "200 K": 0.622, "250 K": 0.673, "300 K": 0.708, "400 K": 0.751, "500 K": 0.775, "600 K": 0.789}, "notes_on_the_results": {"cautions": ["In cells 4 and 6, some interpolated modes away from Γ are imaginary, and are left out."]}}, "minimum_thermal_conductivity": {"method": "Cahill and Pohl's formula, for comparison, with the speeds of sound from Voigt's averages of VASP's r²SCAN+rVV10 elastic constants. For those a learned potential proposed how the ions follow a strain.", "known_error": "For about 75 oxides and nitrides, the value at 300 K was a median 1.0 times the measured one, and 0.7 to 1.6 for eight in ten. Such cells' Young's moduli average about a fifth under the measured ones, so the speeds are probably a tenth low.", "longitudinal_and_transverse_speeds_km_per_s": [5.14, 2.57], "at_300_k_w_per_m_k": 0.95, "at_high_temperature_w_per_m_k": 1.1}, "thermodynamics": {"method": "Our harmonic sums over the same r²SCAN+rVV10 modes of our DFT code, at constant volume.", "known_error": "They weren't checked against measurements. They leave out anharmonicity, expansion, the glass transition and the configurational entropy.", "heat_capacity_j_per_g_k": {"100 K": 0.211, "150 K": 0.303, "200 K": 0.373, "250 K": 0.426, "300 K": 0.465, "400 K": 0.517, "500 K": 0.548, "600 K": 0.567}, "vibrational_entropy_at_300_k_j_per_k_and_mole_of_atoms": 21.0, "zero_point_energy_mev_per_atom": 68.8}, "vibrations": {"method": "Our sums over the same harmonic r²SCAN+rVV10 modes and Allen–Feldman diffusivities of our DFT code, with the cells pooled. A participation ratio is 1 where all atoms share a mode's energy equally.", "known_error": "They weren't checked against measurements. In four cells of various glasses, VASP's wavenumbers agreed within about 5 cm⁻¹ (root mean square). So small a cell describes the lowest band poorly, and overstates a localised mode's participation ratio.", "columns": ["per cent of the modes", "their mean diffusivity in mm²/s", "per cent of the conductivity at 300 K", "their mean participation ratio at Γ", "per cent of the infrared intensity at Γ, by the Born charges of every cell"], "by_wavenumber_per_cm": {"0 to 100": [11.1, 0.5, 26.0, 0.26, 1.5], "100 to 200": [21.6, 0.374, 36.8, 0.35, 5.5], "200 to 300": [15.5, 0.241, 15.9, 0.37, 10.7], "300 to 400": [10.9, 0.164, 6.7, 0.25, 13.3], "400 to 500": [11.6, 0.158, 6.0, 0.23, 18.3], "500 to 600": [11.9, 0.186, 6.1, 0.23, 16.5], "600 to 700": [6.9, 0.105, 1.7, 0.11, 6.3], "700 to 800": [2.2, 0.031, 0.1, 0.04, 2.9], "800 to 900": [3.6, 0.054, 0.3, 0.07, 9.9], "900 to 1000": [3.6, 0.105, 0.4, 0.07, 11.4], "1000 to 1100": [0.9, 0.049, 0.0, 0.03, 3.3], "1100 to 1200": [0.1, 0.023, 0.0, 0.02, 0.5]}}, "dielectric_response": {"method": "Perturbation theory in r²SCAN+rVV10 by our DFT code, on a shifted 2×2×2 mesh, with the ions' part from the harmonic modes at Γ. One soft mode can dominate that part in a cell, so these are medians over every cell.", "known_error": "These weren't themselves checked against measurements. In 356 oxide cells both constants were a median 2% above those of a method in VASP, whose static constant erred by about 25% against measured oxides. That one was 1.6 to 1.8 times too high for five of nine films with much La or Zr, and only 0.4 to 0.6 of the four highest measured constants, those of Nb₂O₅, SrTa₂O₆, LaLuO₃ and a bismuth borate.", "electronic_dielectric_constant": 3.74, "static_dielectric_constant": 12.7, "mean_born_charges_e": {"Ga": 2.83, "In": 3.2, "O": -1.97, "Si": 3.21, "Zn": 2.13}}, "run_times": ["r²SCAN+rVV10 relaxation, perturbation theory with a field and Allen–Feldman sums in our DFT code, 6 runs (96 to 103 atoms): 364 to 701 s each on 16 vCPUs (AMD EPYC)."]}